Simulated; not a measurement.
{"formula": "Cs3Cr2I9", "space_group": "P6_3/mmc", "property": "Bader charges", "method": {"name": "r²SCAN+U+rVV10 (U = 1 eV on Cr), with Bader's analysis of the density", "program": "our DFT code", "known_error": "In our tests on over 100 crystals, our DFT code's and VASP's mean charges of an element differed by 0.01 e in the median, and by about 0.3 e at most, in perchlorates, where our DFT code's match a calculation with all the electrons."}, "notes": ["A Bader charge is not an oxidation state: in a salt it's usually smaller, and in an alloy it also counts how the atoms share the space.", "Our own script averages the atoms' charges, and gives any maximum of the density on a bond between two like atoms of a non-metal or metalloid to those atoms.", "The values leave out spin–orbit coupling.", "The remaining notes are on the crystal's structure and ground state.", "In our tests on five chlorides and bromides, the gap in r²SCAN with a U was up to 1.5 eV too narrow.", "With spin–orbit coupling a gap in r²SCAN+U+rVV10 is usually too narrow, so it needn't be nearer the real one than the gap without.", "r²SCAN+U+rVV10 can choose the wrong magnetic order, or give one to a crystal that really has none."], "caution": "The crystal's structure or ground state is in some doubt; see the notes after the results.", "structure": {"cell": {"a": 8.03, "c": 20.145}, "sites": [["Cs", "2b", 0, 0, 0.25], ["Cs", "4f", "1/3", "2/3", 0.0734], ["Cr", "4f", "1/3", "2/3", 0.6615], ["I", "6h", 0.5089, 0.0178, 0.25], ["I", "12k", 0.1713, 0.3426, 0.5882]], "relaxed_in": "r²SCAN+U+rVV10 (U = 1 eV on Cr)", "starting_structure": "a measured one from the Crystallography Open Database"}, "values": {"mean_charges_e": {"Cs": 0.83, "Cr": 1.25, "I": -0.56}, "mean_basin_volumes_Å3": {"Cs": 39.3, "Cr": 11.7, "I": 46.7}}, "ground_state": {"method": "r²SCAN+U+rVV10", "program": "our DFT code", "energy_above_hull_meV_per_atom": 0, "magnetic_order": "antiferromagnetic"}, "notes_on_the_results": {"notes": ["The remaining notes are on the crystal's structure and ground state.", "The ground state's band edges weren't searched for again with spin–orbit coupling, so its gap with that may be too wide."]}, "run_times": {"this_property": ["Our DFT code, r²SCAN+U+rVV10 single point with Bader charges (56 atoms, 36 k-points, spin-polarised): 5.8 min on 32 vCPUs (AMD EPYC)."]}}